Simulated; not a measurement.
{"formula": "CsBr2F", "space_group": "P4/mmm", "property": "band gap", "method": {"name": "HSE06, without phonons or spin–orbit coupling, but for the values that name the coupling", "program": "dft", "known_error": "In our tests on 150 semiconductors to which it gave 1 to 4 eV, HSE06 missed the measured gap by 0.3 eV on average, and was up to about 1 eV too narrow in ionic ones."}, "notes": ["In our tests on 16 gaps under 4 eV, HSE06 with the coupling was 0.2 eV narrower than measured on average, and it can be 1 eV narrower in an ionic crystal."], "values": {"band_gap_eV": 3.08, "gap_type": "indirect", "valence_top_at": "R", "conduction_bottom_at": "Z", "least_direct_gap_eV": 3.16, "least_direct_gap_at": "Z", "band_gap_with_spin_orbit_eV": 2.99}, "structure": {"cell": {"a": 4.199, "c": 7.296}, "sites": [["Cs", "1a", 0, 0, 0], ["Br", "2h", 0.5, 0.5, 0.3378], ["F", "1c", 0.5, 0.5, 0]], "relaxed_in": "r²SCAN+rVV10", "starting_structure": "a calculated one from the Materials Project"}, "ground_state": {"method": "r²SCAN+rVV10", "program": "dft", "energy_above_hull_meV_per_atom": 11, "band_gap_eV": 2.1, "magnetic_order": "none"}, "notes_on_the_results": {"notes": ["The gap with spin–orbit coupling is HSE06's, less the 0.09 eV that the coupling takes from the gap in r²SCAN on this structure.", "In r²SCAN the coupling makes the gap direct."]}, "run_times": {"this_property": ["HSE06 single point with band energies (4 atoms, 64 k-points, bands at 1 k-point): 6 s on 16 vCPUs (AMD EPYC).", "r²SCAN single point, 2 runs (4 atoms): 3 s (294 k-points) and 5 s (64 k-points) on 4 vCPUs (AMD EPYC).", "r²SCAN single point with band energies, 3 runs (4 atoms, 64 k-points): from 3 s (bands at 22 k-points) to 6 s (bands at 30 k-points) on 4 vCPUs (AMD EPYC), summing to 15 s.", "r²SCAN+SOC single point with band energies (4 atoms, 64 k-points, with a search for the band edges over many further k-points): 6 s on 16 vCPUs (AMD EPYC).", "Together these used 4.7 vCPU-minutes.", "Of these, the runs added for a study of the band edges with spin–orbit coupling (methods run: r²SCAN, r²SCAN+SOC) used 3.1 vCPU-minutes.", "A calculation may also rest on runs that weren't added for it."]}}